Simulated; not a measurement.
{"formula": "C4H6Mn2O6", "space_group": "P2_1/c", "property": "surface energy and band edges", "of": {"face": "(1 0 -2)", "termination": "H, with O at 0.78 Å beneath it as cut"}, "method": {"name": "r²SCAN+U+rVV10 (U = 1.7 eV on Mn) on a slab, with HSE06 for the band edges that are marked so", "program": "dft", "known_error": "Magnets with a gap are untested, and on ten faces of other crystals ionisation energies were on average 0.8 eV too low in r²SCAN and 0.4 eV off in HSE06, and up to 1.7 and 1.1 too low. No slab in those tests had a U."}, "notes": ["The slab was started in the crystal's magnetic order, and no other was tried at the face.", "The band edges are the crystal's own, and leave out the face's states in the gap.", "The moments are sizes, for each element's outermost atoms, however deep those lie. Each is within a sphere whose radius is about 0.4 of its atom's shortest bond, so a change in that bond at the face changes the value by that alone.", "The cut isn't flat, but goes round some atoms.", "The cut breaks 6.5 Mn–O (2.17 to 2.31 Å) bonds per nm², for the two new faces together.", "With a U, the d or f electrons at a face may have several states, and no other was sought.", "The slab is bare and stoichiometric. A learned potential (PET-OMat) chose its cut and starting positions, from which r²SCAN+U+rVV10 relaxed it, with its middle held. A reconstruction may have been missed.", "The remaining notes are on the crystal's structure and ground state.", "In our tests on oxides of divalent Mn or Ni, the gap in r²SCAN with a U was mostly too narrow, by up to 1.8 eV.", "r²SCAN+U+rVV10 can choose the wrong magnetic order, or give one to a crystal that really has none."], "structure": {"cell": {"a": 7.911, "b": 7.407, "c": 5.836, "beta": 92.06}, "sites": [["Mn", "4e", 0.0267, 0.1017, 0.2571], ["H", "4e", 0.194, 0.6851, 0.9247], ["H", "4e", 0.4357, 0.6917, 0.55], ["H", "4e", 0.4926, 0.5297, 0.7585], ["C", "4e", 0.3009, 0.1414, 0.9113], ["C", "4e", 0.4816, 0.0762, 0.9154], ["O", "4e", 0.0746, 0.6596, 0.9097], ["O", "4e", 0.1842, 0.0263, 0.9448], ["O", "4e", 0.2736, 0.1945, 0.3725]], "relaxed_in": "r²SCAN+U+rVV10 (U = 1.7 eV on Mn)", "starting_structure": "a measured one from the Crystallography Open Database", "slab": {"atoms": 216, "thickness_A": 16.6, "surface_cell": {"a": 7.41, "b": 16.67, "gamma": 90.0}}}, "values": {"surface_energy_J_per_m2": 0.32, "ionisation_energy_eV": 5.16, "electron_affinity_eV": 1.67, "ionisation_energy_hse06_eV": 5.83, "electron_affinity_hse06_eV": 1.19, "gap_at_face_eV": 3.17, "filled_surface_states_above_valence_top_eV": 0.32, "tensile_surface_stress_averaged_over_directions_N_per_m": 0.1, "outer_atoms_move_out_from_slab_middle_A": {"H": 0.09}, "moment_within_spheres_of_topmost_atoms_μB": {"Mn": 4.12}, "their_moment_within_spheres_in_the_crystal_μB": {"Mn": 4.25}}, "ground_state": {"method": "r²SCAN+U+rVV10", "program": "dft", "energy_above_hull_meV_per_atom": 76, "magnetic_order": "antiferromagnetic"}, "run_times": {"this_property": ["The learned potential PET-OMat, first guess at the structure, which DFT may not use (36 atoms): 11 s on 4 vCPUs (AMD EPYC).", "The learned potential PET-OMat, screening and relaxations of candidate slabs, 4 runs: from 5.0 min (at most 96 atoms, 1 face) to 13 min (at most 200 atoms, 10 faces) on 16 vCPUs, summing to 34 min.", "r²SCAN+U+rVV10 relaxation in a fixed cell, 7 runs (spin-polarised, cell with vacuum): from 91 s (72 atoms, 9 k-points, 8 steps) to 3.4 min (216 atoms, 3 k-points, 8 steps) on 16 vCPUs (AMD EPYC), summing to 17 min.", "r²SCAN+U+rVV10 single point, 13 runs (spin-polarised): from 14 s (36 atoms, 45 k-points) to 2.5 min (216 atoms, 6 k-points, cell with vacuum) on 16 vCPUs (AMD EPYC), summing to 11 min.", "r²SCAN+U+rVV10 single point with band energies, 5 runs (spin-polarised): from 10 s (36 atoms, 16 k-points, bands at 1 k-point) to 6.3 min (216 atoms, 6 k-points, bands at 17 k-points, cell with vacuum) on 16 vCPUs (AMD EPYC), summing to 13 min.", "HSE06 single point with band energies (36 atoms, 16 k-points, bands at 2 k-points, spin-polarised): 70 s on 16 vCPUs (AMD EPYC).", "HSE06 single point, 3 runs (spin-polarised, cell with vacuum): from 2.2 min (72 atoms, 6 k-points) to 4.5 min (144 atoms, 2 k-points) on 16 vCPUs (AMD EPYC), summing to 9.1 min.", "Together these used 23 vCPU-hours.", "These runs were for 4 cuts of its faces together."]}}